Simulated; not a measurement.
{"formula": "LaNi3GaB", "space_group": "P6/mmm", "property": "electric field gradients and quadrupole couplings", "method": {"name": "r²SCAN", "program": "our DFT code", "known_error": "In our tests on 74 crystals, 83 quadrupole couplings of various elements lay typically 10% from the measured ones, and within 25% four times in five, though small ones can be far off."}, "notes": ["The gradients are for atoms at rest. Vzz is the tensor's principal value of largest size. A coupling is the size of eQVzz/h, for the isotope's tabulated quadrupole moment Q (Stone, IAEA, INDC(NDS)-0833, 2021). A site's number counts its element's sites in the structure's order.", "The gradient at Ni is less sure than the known error says. In our repeats of gradients over 0.3 × 10²¹ V/m² that passed our other checks, our DFT code's and VASP's sizes differed by over a quarter at 17 of 48 sites of Ni and 12 of 44 of Ir, against 4% of all others."], "caution": "Some of these results are doubtful; see the notes after them.", "values": {"sites": {"La1": {"Vzz_1e21_V_per_m2": 20.6, "asymmetry": 0.0, "isotope": "139La", "quadrupole_coupling_size_MHz": 103, "highest_NQR_line_MHz": 22.0}, "La2": {"Vzz_1e21_V_per_m2": 38.9, "asymmetry": 0.0, "isotope": "139La", "quadrupole_coupling_size_MHz": 194, "highest_NQR_line_MHz": 41.5}, "Ni": {"Vzz_1e21_V_per_m2": -1.83, "asymmetry": 0.36, "isotope": "61Ni", "quadrupole_coupling_size_MHz": 7.17, "highest_NQR_line_MHz": 3.66}, "Ga": {"Vzz_1e21_V_per_m2": -7.09, "asymmetry": 0.0, "Vzz_axis": "along c", "isotope": "69Ga", "quadrupole_coupling_size_MHz": 29.3, "highest_NQR_line_MHz": 14.7}, "B": {"Vzz_1e21_V_per_m2": 0.15, "asymmetry": 0.0, "isotope": "11B", "quadrupole_coupling_size_MHz": 0.144, "highest_NQR_line_MHz": 0.072}}}, "structure": {"cell": {"a": 5.357, "c": 6.594}, "sites": [["La", "1a", 0, 0, 0], ["La", "1b", 0, 0, 0.5], ["Ni", "6i", 0.5, 0, 0.2989], ["Ga", "2c", "1/3", "2/3", 0], ["B", "2d", "1/3", "2/3", 0.5]], "relaxed_in": "r²SCAN", "starting_structure": "a calculated one, made by putting other elements into a structure from the Materials Project or the Crystallography Open Database and relaxing it with the learned potential PET-OMat"}, "ground_state": {"method": "r²SCAN", "program": "our DFT code", "energy_above_hull_meV_per_atom": 11, "magnetic_order": "none"}, "notes_on_the_results": {"notes": ["By Löwdin's projections, Ga's p orbital along the axis of Vzz holds 0.95 electrons, and the two across it 0.78 each on average. These counts move charge from anions to cations, so they compare only between sites with like neighbours, and to about 0.03 electron. In our tests an imbalance of under 0.2 electron followed the gradient poorly.", "At La1, La2, Ni and B, a coarser mesh of k-points may change the gradient by up to a quarter, or by 0.04 × 10²¹ V/m² where it is small."]}, "run_times": {"this_property": ["Our DFT code, r²SCAN single point with electric field gradients (12 atoms, 1,440 k-points): 14 s on 16 vCPUs (AMD EPYC).", "Our DFT code, r²SCAN single point with electric field gradients (12 atoms, 648 k-points): 26 s on 4 vCPUs (AMD EPYC).", "Our DFT code, r²SCAN single point (12 atoms, 648 k-points): 31 s on 4 vCPUs (AMD EPYC).", "Together these used 7.5 vCPU-minutes."]}}